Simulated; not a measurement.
{"formula": "Li2MnRhO6", "space_group": "C2", "property": "relaxed structure and formation energy", "method": {"name": "r²SCAN", "program": "dft", "known_error": "On oxides and halides in our tests, it missed measured formation enthalpies by 0.07 eV per atom and volumes by 1% on average. Its competing phases and elements may have used any of our builds. Put on one zero, their energies agreed within 0.13 meV per atom in nine of ten, but about one magnetic run in fifty ended in another state."}, "notes": ["A learned potential took the relaxation's first steps, and DFT finished it. No distortion of lower symmetry was looked for, except any that an order of spins or orbitals brings, so the crystal may be unstable against one.", "The hull is built from a list of measured and predicted phases of these elements, in the same method. Most of those were relaxed by a learned potential and then loosely by DFT, which in a few left the potential's cell as it was.", "In our tests the cohesive energies of 22 transition metals missed by 0.4 eV per atom on average, and a compound carries its elements' errors in proportion.", "A label such as Li1 counts that element's sites, in the structure's order.", "Our list of phases has no other structure of this formula, so none was compared.", "Its gap is called direct or indirect in the zone of the magnetic cell, which is twice as large as the crystal's primitive cell and folds its bands.", "The calculation leaves out spin–orbit coupling, which is strong on Rh, and can change or remove the moments, and with them the order and any gap.", "r²SCAN can choose the wrong magnetic order, or give one to a crystal that really has none."], "caution": "Some of these results are doubtful; see the notes after them.", "structure": {"cell": {"a": 4.891, "b": 8.857, "c": 4.908, "beta": 105.75}, "sites": [["Li", "2a", 0, 0, 0], ["Li", "2a", 0, 0.3008, 0], ["Mn", "2b", 0, 0.4865, 0.5], ["Rh", "2b", 0, 0.8125, 0.5], ["O", "4c", 0.2015, 0.648, 0.7187], ["O", "4c", 0.2411, 0.3469, 0.7297], ["O", "4c", 0.2485, 0.459, 0.2737]], "relaxed_in": "r²SCAN", "before_relaxation": {"source": "a calculated one from the Open Quantum Materials Database", "space_group": "C2", "cell": {"a": 4.889, "b": 8.802, "c": 4.894, "beta": 107.03}, "sites": [["Li", "2a", 0, 0, 0], ["Li", "2a", 0, 0.2949, 0], ["Mn", "2b", 0, 0.4848, 0.5], ["Rh", "2b", 0, 0.8085, 0.5], ["O", "4c", 0.219, 0.6437, 0.7265], ["O", "4c", 0.2445, 0.3379, 0.7331], ["O", "4c", 0.2467, 0.4611, 0.2663]]}}, "values": {"formation_energy_eV_per_atom": -1.48, "energy_above_hull_meV_per_atom": 162, "cohesive_energy_eV_per_atom": 4.37, "band_gap_eV": 0.39, "gap_is_direct": false, "least_direct_gap_eV": 0.59, "density_g_per_cm3": 4.34, "volume_Å3_per_atom": 10.23, "magnetic_order": "antiferromagnetic", "kind_of_order_is_decided_in_this_method": true, "net_moment_μB_per_formula_unit": 0.0, "dimensions_of_bonding": 3, "is_polar": true, "nearest_neighbours_Å": {"Mn–O": 1.86, "Rh–O": 1.92, "Li–O": 2.04}, "neighbours": {"Li1 and Li2": "6 O at 2.04 to 2.19 Å [LiO₆ octahedron, angles 78 to 105°]", "Mn": "6 O (2 at 1.86, 2 at 1.87 and 2 at 1.90 Å) [MnO₆ octahedron, angles 82 to 97°]", "Rh": "6 O (4 at 1.92 and 2 at 1.93 Å) [RhO₆ octahedron, angles 79 to 97°]", "O1, O2 and O3": "1 Mn at 1.86 to 1.90 Å, 1 Rh at 1.92 to 1.93 Å and 2 Li at 2.04 to 2.19 Å"}, "shortest_distances_of_other_pairs_Å": {"Li–Li": 2.66, "Mn–Rh": 2.89, "Li–Mn": 2.95, "Li–Rh": 2.96}, "lowest_mixture_of_other_formulas": [{"formula": "Li2MnO3", "space_group": "C2/m", "share_of_atoms": 0.6, "formation_energy_eV_per_atom": -2.255, "structure_is_from": "the Materials Project"}, {"formula": "RhO2", "space_group": "P4_2/mnm", "share_of_atoms": 0.3, "formation_energy_eV_per_atom": -0.956, "structure_is_from": "the Materials Project"}, {"formula": "O2", "space_group": "C2/m", "share_of_atoms": 0.1, "formation_energy_eV_per_atom": -0.028, "structure_is_from": "the Materials Project"}], "energy_above_that_mixture_meV_per_atom": 162}, "notes_on_the_results": {"notes": ["Through its 6 O, each Li shares edges with 3 Li, 2 Mn and 2 Rh, and corners with 2 Mn and 2 Rh. Through its 6 O, Mn shares edges with 4 Li and 3 Rh, and corners with 4 Li. Through its 6 O, Rh shares edges with 4 Li and 3 Mn, and corners with 4 Li.", "The formation energy is relative to bcc Li, antiferromagnetic δ-Mn (lower in r²SCAN than its usual form), fcc Rh and O₂ molecules.", "Without a U, the gap in r²SCAN of a compound with moments on an open d shell can be several times too narrow."]}, "run_times": {"relaxation_and_ground_state": ["The learned potential PET-OMat, first guess at the structure, which DFT may not use (10 atoms): 10 s on 4 vCPUs (Intel Xeon).", "r²SCAN single point, 9 runs (10 atoms): from 12 s (192 k-points, light settings) to 21 s (192 k-points, spin-polarised, light settings) on 4 vCPUs (Intel Xeon), summing to 2.6 min.", "r²SCAN single point, 18 runs (spin-polarised): from 4 s (20 atoms, 96 k-points, light settings) to 29 s (10 atoms, 840 k-points) on 16 vCPUs, summing to 4.5 min.", "r²SCAN relaxation, 5 runs: from 15 s (10 atoms, 448 k-points, 8 steps) to 64 s (40 atoms, 48 k-points, spin-polarised, 7 steps) on 16 vCPUs (Intel Xeon), summing to 2.8 min.", "r²SCAN single point with band energies, 2 runs (20 atoms, 225 k-points, spin-polarised): 21 s (bands at 27 k-points) and 49 s (bands at 173 k-points) on 16 vCPUs (Intel Xeon).", "Together these used 2.4 vCPU-hours."]}}